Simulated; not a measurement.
{"formula": "Cu5MnBr12", "space_group": "C2/m", "property": "refractive index and optical absorption", "method": {"name": "r²SCAN+U+rVV10 by independent particles, moved to HSE06's gap, without excitons, local fields, phonons or spin–orbit coupling", "program": "dft", "known_error": "We have no test on magnets, and in our tests on 54 other crystals with direct gaps over 1.2 eV, it missed the refractive index measured below the gap by 3% on average."}, "notes": ["HSE06 can hold up moments and open a false gap in a compound that is really a metal, as many with one d electron or a mixed valence are.", "The onsets share the error of HSE06's gap. In our tests on 44 magnetic insulators of 3d metals, HSE06 missed the measured gap, mostly an edge of absorption, by 0.7 eV on average, and was usually too wide.", "The remaining notes are on the crystal's structure and ground state.", "r²SCAN binds monovalent Cu in halides too weakly against divalent Cu and the metal, by 0.3 to 0.5 eV for each Cu atom in our tests against measurement. So it makes the real CuCl, CuBr and CuI unstable, and halides with less Cu too stable.", "r²SCAN+U+rVV10 can choose the wrong magnetic order, or give one to a crystal that really has none."], "caution": "Some of these results are doubtful; see the notes after them.", "values": {"refractive_index_at_long_wavelengths": 2.35, "electronic_permittivity": 5.65, "refractive_index_at_589_nm": 2.84, "refractive_index_at_589_nm_by_polarisation": {"at 6° from a": 2.28, "nearly perpendicular to the ab plane": 2.53, "at 6° from b": 3.7}, "birefringence_at_long_wavelengths": 0.765, "birefringence_at_589_nm": 1.42, "abbe_number": null, "onset_of_direct_absorption_at_1_per_μm_eV": 1.62, "onset_above_band_gap_eV": 0.01, "onset_of_direct_absorption_at_10_per_μm_eV": 1.75, "direct_absorption_at_589_nm_per_μm": 20, "efficiency_of_an_ideal_solar_cell_0.5_μm_thick_by_direct_absorption_percent": 29.9}, "structure": {"cell": {"a": 6.993, "b": 10.593, "c": 12.481, "beta": 79.18}, "sites": [["Cu", "2a", 0, 0, 0], ["Cu", "4g", 0, 0.3336, 0], ["Cu", "4h", 0, 0.1689, 0.5], ["Mn", "2d", 0, 0.5, 0.5], ["Br", "4i", 0.1752, 0, 0.3874], ["Br", "4i", 0.4252, 0, 0.8802], ["Br", "8j", 0.1734, 0.3232, 0.3746], ["Br", "8j", 0.0771, 0.166, 0.1187]], "relaxed_in": "r²SCAN+U+rVV10 (U = 1.7 eV on Mn)", "starting_structure": "a calculated one from the Alexandria database"}, "ground_state": {"method": "r²SCAN+U+rVV10", "program": "dft", "energy_above_hull_meV_per_atom": 14, "magnetic_order": "antiferromagnetic"}, "notes_on_the_results": {"notes": ["Every transition is moved up by 1.03 eV, which makes the least direct gap 1.61 eV, as in HSE06. That is also its band gap. The calculated cell, of 36 atoms, is nearly 6 copies of a smaller one, whose bands it folds together, so the least direct gap here may be an indirect gap of that smaller cell.", "The transition across r²SCAN+U+rVV10's least direct gap is weak: its Kane energy 2|p|²/m is 0.04 eV, as a mean over polarisations. No transition at that point up to 3.0 eV higher has a mean Kane energy of 1 eV.", "Some polarisation reaches 1 per μm at 1.61 eV, and at 1.87 eV all of them do, a spread of 0.26 eV. The first polarisation lies at 3° from b and the last at 5° from a, 87° apart.", "Up to 9 eV, the mean ε₂, smoothed by 0.1 eV, has peaks of 5.1 at 2.0 eV, 3.7 at 3.4 eV, 1.5 at 5.0 eV and 6.4 at 8.7 eV.", "Light of 589 nm lies above the direct gap, so the index there is the real part of a complex one, which we haven't tested and which can change fast with the wavelength. The mean index doesn't rise from 656 nm to 486, where it is 3.05 and 2.17, so it has no Abbe number.", "The mean indices, the absorption, its onsets and the efficiency are from n and k averaged over the three principal polarisations, whose permittivities are the eigenvalues of the complex tensor. The electronic permittivity is the mean of those eigenvalues in the static limit, and so needn't be the mean index squared. At 589 nm the three polarisations have indices of 2.28, 2.53 and 3.71, and coefficients 4πk/λ of 4.7, 7.6 and 46 per μm. The onsets that are given for single polarisations are for linear ones, which needn't be these. Where the polarisations differ much, a real film or powder can be far from their mean, depending on its grains' size and orientation.", "Sunlight (AM1.5G) offers 25.3 mA/cm² above the band gap of 1.61 eV, of which a film 500 nm thick on a mirror, with no reflection at its front, absorbs 24.9. With only the radiative loss of a perfect absorber with that gap, a film's efficiency would be 29.9%. That is as uncertain as the absorption near the edge.", "The shift exceeds the gap that it corrects, so the strength of the absorption near the edge is uncertain. Where that absorption is strong, the index is uncertain too, even at long wavelengths. In a magnet one shift for all transitions is crude, and those within an ion's own shell, which colour many such crystals, are missing. Its magnetic order, with its orbitals, has less symmetry than the given structure, and so adds to any difference between polarisations. Domains, or warmth, would average that part out. Local fields would lower the index and the absorption most for light polarised perpendicular to its layers. In our tests on four layered semiconductors, that index less the one within the layers was 0.2 to 0.6 too high, so a large birefringence may be half the real one, and a small one many times too small or of the wrong sign.", "The remaining notes are on the crystal's structure and ground state.", "The crystal's relaxation moved far from the starting structure.", "In its magnetic order, a distortion shifts atoms by up to 0.01 Å, which is averaged out in the structure that is given.", "The crystal has moments on Cu, which has no U, and in our tests on such compounds the gap in r²SCAN+U+rVV10 was typically a third of HSE06's."]}, "run_times": {"this_property": ["HSE06 single point with band energies (36 atoms, 8 k-points, bands at 6 k-points, spin-polarised): 4.2 min on 32 vCPUs (Intel Xeon).", "r²SCAN+U+rVV10 single point with independent-particle optics (36 atoms, 48 k-points, 12-point k-mesh for the optics, 368 bands, k·p interpolation between the k-points, spin-polarised): 3.2 min on 16 vCPUs (AMD EPYC).", "r²SCAN+U+rVV10 single point with independent-particle optics (36 atoms, 48 k-points, 1 k-point for the optics, 63 empty bands, spin-polarised): 2.5 min on 16 vCPUs (AMD EPYC).", "Together these used 3.8 vCPU-hours."]}}